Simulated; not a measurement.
{"series": "The resistance of grain boundaries in Ni (fcc): symmetric tilt about [11-2]", "what_changes": "the tilt angle, which is 0° on (1-10). A member keeps its usual name, which may be another description of the same boundary.", "about": "These values are gathered from the members' own records, and the series may have further members that aren't given here. A pair of members is compared in the methods that have both. The methods disagree on it if two put it in opposite orders, each by more than any stated margin, and it's otherwise too close to tell if one is within that margin. Signs are counted likewise. A percentage is null where the mean size is within the margin. Agreement between methods doesn't show that they're right.", "quantities": [{"quantity": "the specific resistance at 300 K, in fΩ m²", "methods_and_checks": ["The resistance leaves out the perfect crystals' ballistic one. In a magnet each spin's resistance is found alone, and the two are combined in parallel. This method missed its lab check. As a share of what measured polycrystals show for each boundary crossed, which is itself uncertain by up to twofold, the median resistance of clean coincidence boundaries was about 90% in Al, 20% in Cu and 20% in Ni. Against less certain measurements it was about 50% in Au and 80% in Mo. Aluminium's coherent twin resisted 9 times as much as in its one measurement, in each of two programs. Earlier studies by this method missed too, as real boundaries in bulk metals resisted more than the calculated ones."], "members": [{"member": "Σ75 (7-51)[11-2] symmetric tilt boundary, at 23.1°"}, {"member": "Σ21 (4-21)[11-2] symmetric tilt boundary, at 44.4°"}, {"member": "Σ11 (113)[1-10] symmetric tilt boundary, at 63.0°"}, {"member": "Σ59 (7-13)[11-2] symmetric tilt boundary, at 85.1°"}, {"member": "Σ5 (210)[001] symmetric tilt boundary, at 101.5°"}, {"member": "Σ35 (513)[11-2] symmetric tilt boundary, at 122.9°"}, {"member": "Σ7 (321)[-111] symmetric tilt boundary, at 135.6°"}, {"member": "Σ83 (735)[11-2] symmetric tilt boundary, at 143.8°"}, {"member": "Σ3 (111)[1-10] symmetric tilt boundary, at 180.0°"}]}]}